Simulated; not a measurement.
{"formula": "MgCd3S4", "space_group": "P-43m", "property": "Bader charges", "method": {"name": "r²SCAN+rVV10, with Bader's analysis of the density", "program": "our DFT code", "known_error": "In our tests on over 100 crystals, our DFT code's and VASP's mean charges of an element differed by 0.01 e in the median, and by about 0.3 e at most, in perchlorates, where our DFT code's match a calculation with all the electrons."}, "notes": ["A Bader charge is not an oxidation state: in a salt it's usually smaller, and in an alloy it also counts how the atoms share the space.", "Our own script averages the atoms' charges, and gives any maximum of the density on a bond between two like atoms of a non-metal or metalloid to those atoms.", "The remaining notes are on the crystal's structure and ground state.", "The gap in r²SCAN+rVV10 is typically 20 to 30% too narrow, by our tests."], "values": {"mean_charges_e": {"Mg": 1.67, "Cd": 0.93, "S": -1.12}, "mean_basin_volumes_Å3": {"Mg": 6.4, "Cd": 20.4, "S": 31.8}}, "structure": {"cell": {"a": 5.798}, "sites": [["Mg", "1a", 0, 0, 0], ["Cd", "3c", 0, 0.5, 0.5], ["S", "4e", 0.2435, 0.2435, 0.2435]], "relaxed_in": "r²SCAN+rVV10", "starting_structure": "a calculated one from the Alexandria database"}, "ground_state": {"method": "r²SCAN+rVV10", "program": "our DFT code", "energy_above_hull_meV_per_atom": 17, "magnetic_order": "none"}, "run_times": {"this_property": ["Our DFT code, r²SCAN+rVV10 single point with Bader charges (8 atoms, 256 k-points): 7 s on 4 vCPUs (AMD EPYC)."]}}